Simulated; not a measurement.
{"formula": "InP", "space_group": "F-43m", "property": "relaxed structure and ground state", "method": {"name": "LDA", "program": "dft", "in_general": "The crystal is relaxed with density functional theory in a plane-wave PAW code, using LDA, the local density approximation, with spin. DFT starts from a learned potential's guess (PET-MAD or PET-OMat) where that lies near the starting structure, and from the starting structure too where the guess goes far. A few collinear magnetic orders are tried wherever a moment survives, and the relaxation keeps the starting symmetry unless such an order lowers it. All this is at 0 K, for perfectly ordered crystals, without zero-point energy, spin–orbit coupling, a Hubbard U or long-range dispersion forces.", "caveats": ["Its PAW files were made for PBE, and in tests two programs' LDA formation energies typically differed by 0.01 eV per atom, and by 0.02 in oxides."]}, "values": {"volume_Å3_per_atom": 24.72, "density_g_per_cm3": 4.9, "formation_energy_eV_per_atom": -0.214, "band_gap_eV": 0.58, "least_direct_gap_eV": 0.58, "magnetic_order": "none"}, "structure": {"cell": {"a": 5.826}, "sites": [["In", "4a", 0, 0, 0], ["P", "4c", 0.25, 0.25, 0.25]], "relaxed_in": "LDA", "starting_structure": "a measured one from the Crystallography Open Database", "before_relaxation": {"space_group": "F-43m", "cell": {"a": 5.869}, "sites": [["In", "4a", 0, 0, 0], ["P", "4c", 0.25, 0.25, 0.25]]}}, "measured": ["Measured at an unlisted temperature: a = 5.869 Å (Wyckoff, Crystal Structures, volume 1, 1963; COD 9008852). The relaxed volume is 2.2% smaller."], "notes_on_the_results": {"notes": ["Relaxed InP: space group F-43m, 2 atoms in the primitive cell, 24.72 Å³ per atom, 4.90 g/cm³", "Neighbours: In has 4 P at 2.52 Å [InP₄ tetrahedron]. P has 4 In at 2.52 Å.", "Formation energy: −0.214 eV per atom, from tetragonal In (space group I4/mmm) and black P (space group Cmce; measured enthalpies start from red P or else from white P, which lies higher).", "Magnetism: no moments survive from a start with parallel spins.", "Band gap (LDA): 0.58 eV, direct, at Γ."]}, "run_times": {"this_calculation": ["LDA single point, 2 runs (2 atoms): 1 s (6×6×6 k-mesh, spin-polarised) and 2 s (9×9×9 k-mesh) on 4 vCPUs (Intel Xeon).", "LDA relaxation (2 atoms, 7×7×7 k-mesh, 4 steps): 2 s on 4 vCPUs (Intel Xeon).", "LDA single point with band energies, 2 runs (2 atoms, 432 k-points): 1 s (bands at 2 k-points) and 2 s (bands at 96 k-points) on 4 vCPUs (Intel Xeon).", "Together these used 32 vCPU-seconds."]}}